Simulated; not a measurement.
{"formula": "PrBi2O4Cl", "space_group": "P4/mmm", "property": "large polarons", "method": {"name": "r²SCAN, by Fröhlich's model and Feynman's solution of it, from the band masses, the Born charges and the vibrations at Γ", "program": "our DFT code", "known_error": "In our tests on six simple semiconductors and halides, the electrons' coupling lay within 20% of the value that follows from measurements in five (listed by Devreese, arXiv:cond-mat/0004497) and was half of it in CuCl (whose measured phonon we took from memory), and holes, edges of d or f bands and compounds of Pb, Bi or Po weren't tested; none of those tests used our PAW files with 4f in the core."}, "notes": ["Spin–orbit coupling is left out. Where an edge is made of the levels of Bi, other than s levels, it can change that carrier's mass severalfold, and the other values change with the mass.", "With 4f held in the core, the band edges are those of the other electrons, and the real crystal may have a 4f level between them.", "Masses are in electron masses, at the polar phonons' energy from each band edge, and α is the Fröhlich coupling. The model leaves out short-range forces, which can trap a carrier whatever its α.", "Here k is in the reciprocal vectors of the cell that is given.", "The remaining notes are on the crystal's structure and ground state.", "Pr is calculated as trivalent, with its 4f electrons held in the core, so their moment and levels are left out. Its PAW file is pslibrary's, regenerated with an added f projector that was set by agreement with VASP.", "Pr's filled 4f level can really lie above the anions' bands, and narrow the gap greatly.", "The gap in r²SCAN is typically 20 to 30% too narrow, by our tests.", "With spin–orbit coupling a gap in r²SCAN is usually too narrow, so it needn't be nearer the real one than the gap without.", "The ground state's values with spin–orbit coupling are our DFT code's without it, plus the changes that VASP finds in r²SCAN, since our DFT code can't add it with our PAW files that hold 4f electrons in the core."], "caution": "The crystal's structure or ground state is in some doubt; see the notes after the results.", "values": {"electron_frohlich_coupling": 1.63, "electron_polaron_binding_meV": 74, "electron_polaron_mass_m_e": 0.41, "hole_frohlich_coupling": 3.37, "hole_polaron_binding_meV": 157, "hole_polaron_mass_m_e": 2.8, "mean_longitudinal_polar_phonon_meV": 45}, "structure": {"cell": {"a": 3.94, "c": 9.119}, "sites": [["Pr", "1a", 0, 0, 0], ["Bi", "2h", 0.5, 0.5, 0.282], ["O", "4i", 0, 0.5, 0.1642], ["Cl", "1b", 0, 0, 0.5]], "relaxed_in": "r²SCAN", "starting_structure": "a measured one from the Crystallography Open Database"}, "ground_state": {"method": "r²SCAN", "program": "our DFT code", "energy_above_hull_meV_per_atom": 0, "magnetic_order_without_4f_moments": "none"}, "notes_on_the_results": {"notes": ["ε∞ is 5.19 and ε₀ is 32.4, and 1/ε∞ − 1/ε₀, as a mean over directions, is 0.160. The longitudinal polar modes that screen most lie between 15 and 65 meV. One mean stands for them only roughly.", "Electrons, at Γ: the conductivity mass is 0.30, and α uses ⟨√m⟩² = 0.31. Summed over the polar modes, α is 1.63, and with a mean phonon of 44 meV the length √(ħ/2mω) is 16.7 Å. The polaron is bound by 73.6 meV, and its mass is 0.41.", "Holes, at R: the conductivity mass is 1.1, and α uses ⟨√m⟩² = 1.3. Summed over the polar modes, α is 3.37, and with a mean phonon of 44 meV the length √(ħ/2mω) is 8.0 Å. The polaron is bound by 157 meV, and its mass is 2.8. With the band's anisotropy, the coupling is taken to add to the polaron's mass as α = 4.05 would in a round band. By direction and band, the masses run from about 0.54 to 4.2 or more, so one mass stands for them only roughly. Another valley at a point near k = (0.25, 0, 0), 0.15 eV further from the gap, is left out.", "The remaining notes are on the crystal's structure and ground state.", "The ground state's band edges weren't searched for again with spin–orbit coupling, so its gap with that may be too wide."]}, "run_times": {"this_property": ["Our DFT code, r²SCAN DFPT Γ-point phonons, permittivity and Born charges with their ground state (8 atoms, 100 k-points, 400-point k-mesh for the field's response in a reduced basis, 1,176-point k-mesh for the sum of the electric susceptibility): 88 s on 16 vCPUs (AMD EPYC).", "Our DFT code, r²SCAN single point with band energies, 5 runs (8 atoms, 64 k-points): from 4 s (bands at 13 k-points) to 11 s (bands at 56 k-points) on 4 vCPUs (AMD EPYC), summing to 39 s.", "Together these used 26 vCPU-minutes."]}}